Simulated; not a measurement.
{"formula": "Sr8Cr3RuO16", "space_group": "I422", "property": "magnetic ground state among collinear orders", "method": {"name": "r²SCAN+U (U = 1 eV on Cr)", "program": "dft", "known_error": "On oxides and halides with a U in our tests, it told rightly whether a magnet has a net moment or is an antiferromagnet in 158 of 184, missed measured ordered moments by 0.3 μB on average, and gave an order to 10 of 11 that really have none. Its competing phases and elements may have used any of our builds. Put on one zero, their energies agreed within 0.13 meV per atom in nine of ten, but about one magnetic run in fifty ended in another state."}, "notes": ["The moments are spins alone, and a site's is that within a sphere whose radius is about 0.4 of its atom's shortest bond. That holds only a third to three quarters of a 4d or 5d ion's spin.", "A label such as Cr1 counts that element's sites, in the structure's order.", "With a U, an order of the d orbitals can distort a crystal far more than it really does."], "caution": "Some of these results are doubtful; see the notes after them.", "values": {"magnetic_order": "ferrimagnetic", "kind_of_order_is_decided_in_this_method": true, "net_moment_μB_per_formula_unit": 0.0, "site_moments_μB": {"Cr1": 2.21, "Cr2": [1.65, -1.65], "Ru": -1.41, "O2": -0.06, "O5": [0.03, -0.03], "O4": -0.14}, "list_of_orders": [{"order": "the ground state's order (spins opposed in all of the Cr1–Ru pairs at 3.86 Å, all of the Cr2–Cr2 pairs at 3.86 Å and half of the Cr1–Cr2 pairs at 6.82 Å)", "energy_meV_per_magnetic_atom": -127}, {"order": "Cr opposed to Ru (spins opposed in all of the Cr1–Ru pairs at 3.86 Å, none of the Cr2–Cr2 pairs at 3.86 Å and none of the Cr1–Cr2 pairs at 6.82 Å)", "energy_meV_per_magnetic_atom": -108}, {"order": "spins opposed in all of the Cr1–Ru pairs at 3.86 Å, none of the Cr2–Cr2 pairs at 3.86 Å and half of the Cr1–Cr2 pairs at 6.82 Å", "energy_meV_per_magnetic_atom": -108}, {"order": "parallel spins", "energy_meV_per_magnetic_atom": 0}]}, "structure": {"cell": {"a": 5.433, "c": 25.07}, "sites": [["Sr", "4e", 0, 0, 0.1787], ["Sr", "4e", 0, 0, 0.3199], ["Sr", "8f", 0, 0.5, 0.0738], ["Cr", "2a", 0, 0, 0], ["Cr", "4d", 0, 0.5, 0.25], ["Ru", "2b", 0, 0, 0.5], ["O", "4e", 0, 0, 0.0807], ["O", "4e", 0, 0, 0.4197], ["O", "8f", 0, 0.5, 0.173], ["O", "8g", 0.2507, 0.2507, 0], ["O", "8j", 0.2444, 0.7444, 0.25]], "relaxed_in": "r²SCAN+U (U = 1 eV on Cr)", "starting_structure": "a guess, made by putting other elements into another crystal's structure, and relaxing or resizing it with learned potentials"}, "ground_state": {"method": "r²SCAN+U", "program": "dft", "energy_above_hull_meV_per_atom": 0}, "notes_on_the_results": {"notes": ["By their coarse meshes of k-points, the list's energies can be several meV off.", "The crystal's structure is within 0.1 Å of space group I4/mmm.", "The crystal's relaxation began in space group I4/mmm with 28 atoms in the primitive cell, and didn't keep that symmetry.", "Spins are opposed in all of the Cr1–Ru pairs at 3.84 Å and in all of the Cr2–Cr2 pairs at 3.84 Å. The pairs that O bridges at over 140° are Cr–O–Cr at 3.84 Å (180°), all opposed; and Cr–O–Ru at 3.84 Å (180°), all opposed.", "This is the lowest state found from 17 collinear starts. The list's distances and energies, per Cr or Ru atom, are from rougher runs with fewer k-points, on the structure relaxed from parallel spins. With the two compared states relaxed and with the full k-points, this state lies 136 meV per Cr or Ru atom below parallel spins. The list leaves out further states, from −108 up. In the list, the state at 0 is a metal.", "The electrons with a U may settle in several states, and this is the lowest that a search found in this cell. The orbitals with a U have less symmetry than the starting structure, and the atoms were free to follow.", "The crystal has moments on Ru, which has no U, and in our tests on such compounds the gap in r²SCAN+U was typically a third of HSE06's.", "The ground state leaves out spin–orbit coupling, which is strong on Ru, and can change or remove the moments, and with them the order and any gap."]}}